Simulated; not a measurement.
{"step": "Si(CH3)3(OH)* → Si(CH3)2(OH)* + CH3*", "face": "Mo(110)", "about": "Part of a network of reactions for the thermal atomic layer deposition of Mo on itself. The slab was cut from the crystal at rev-vdW-DF2's lattice (a = 3.149 Å), and is 6.7 Å thick, with its lowest 50% of atoms held. In rev-vdW-DF2's tests of this slab with Cl, CO and an adatom, a finer k-mesh than the energies' moved an energy of adsorption by up to 0.03 eV (1.5%), a wider cell (where the site was the same) by 0.02 eV (0.8%), and more held layers by 0.02 eV (0.9%), where the percentages are of those energies' mean size. ", "method": "Plane-wave PAW DFT in our DFT code. rev-vdW-DF2 made the structures and vibrations, from starts that learned potentials proposed, and r²SCAN+rVV10, optB88-vdW and RPBE are single points on those structures. optB88-vdW is close kin to rev-vdW-DF2, so their agreement shows little, and RPBE has no dispersion, so it binds large fragments too weakly. A star marks what is adsorbed. Each fragment is alone in its cell on a clean face, where a film that grows is crowded and rough. Energies are electronic, with no zero-point energy unless they say so. The slab is Mo64, with its lowest 32 atoms held, in a cell of 1.12 nm² by 25 Å, with a dipole correction. Its k-mesh is 2×2 shifted for structures and 3×3 for energies, which are extrapolated from a Gaussian smearing of 0.2 eV. Each energy had a search for lower electronic states. rev-vdW-DF2's also tested for a magnet, and the other methods have spin only where it found one. Wavenumbers are with the slab held still, so by the reduced mass the stretch of a bond to one of its atoms is too low, by up to about half where that atom is much the lighter. Reactants and products are each at their lowest found, and apart, from runs that aren't among those timed here. For a metal complex that any cycle doses, a whole silane, H2, O2, O3 and N2O, that is only among the forms in which it lands from the gas. Free molecules and solids were relaxed in rev-vdW-DF2 too, in cells and meshes of their own, and each method has one cutoff for them and the slab. Atoms count as bonded within 1.22 times the sum of their covalent radii plus 0.1 Å, and hollows of different stacking aren't told apart.", "search": "The learned potential PET-MAD began 36 scans and 80 guesses with the bonds half made, and refined the lowest, which it also tried at 24 other places. Another learned potential climbed from 32 copies of the lowest tops. DFT tried 3 of the lowest paths, and a lower one may exist. Moves between sites and conformers are taken to be faster than the step. One calculator jumped between all these structures, which is the likely cause of any warning on its trajectory's energy.", "known_errors": ["Against 15 barriers of small molecules on Ru, Rh, Ir and NiAl, derived from measurements (three are those of functionals that match molecular beams, one of them RPBE), the mean absolute error was 0.41 eV (46% of the mean size) in rev-vdW-DF2, 0.50 (55%) in r²SCAN+rVV10, 0.35 (39%) in optB88-vdW and 0.16 (18%) in RPBE. On average rev-vdW-DF2 put the 7 from the gas 0.56 eV (77%) too low, the 5 splittings on the surface 0.29 eV (31%) too low and the 3 recombinations 0.28 eV (22%) too high. In rev-vdW-DF2, 29 differences between them of over 0.2 eV (0.87 on average) were 58% off, and 86% had the right sign. So rev-vdW-DF2 missed our pass mark (0.2 eV and 25%, with differences under 50% off and 85% right in sign). RPBE met it. Trends between faces are barely tested. No measured case had a halogen, a precursor or a large ligand, or was on Mo or a silicide.", "A random 162 steps were searched again on PET-MAD alone, about three times as hard and from another seed. In rev-vdW-DF2 its top was over 0.1 eV lower (about 14% of a typical barrier) in 24, and that much higher in 11. Only 10 of the lower ones were converged saddles that lead to the products, and those were at most 0.5 eV lower.", "As a test of the program alone, VASP made r²SCAN+rVV10 single points on the same structures for 1099 steps of smaller fragments without spin. Its barriers differed from our DFT code's by a mean 0.004 eV (0.6% of their mean size), and by at most 0.03."], "outcome": "The top is a saddle that was converged on DFT's forces, with a negative curvature along its mode. DFT relaxations from its two sides gave the structures before and after it. Those could stop at 0.05 eV/Å, so either may be a shelf and no true minimum. The saddle's mode hardly changes the reacting Si–C distance, so it's mainly another motion, such as a turn, a slide or an approach to the slab.", "top_above_the_reactants_eV": {"rev-vdW-DF2": 0.66, "r²SCAN+rVV10": 0.66, "optB88-vdW": 0.76, "RPBE": 1.16, "range": "0.50 eV, 62% of their mean size (0.10 eV without RPBE)"}, "top_above_the_free_molecule_eV": {"rev-vdW-DF2": -0.35, "r²SCAN+rVV10": -0.5, "optB88-vdW": -0.32, "RPBE": 1.02, "range": "1.52 eV, 278% of their mean size (0.18 eV without RPBE)", "signs": "differ, but only by RPBE's"}, "reaction_energy_eV": {"rev-vdW-DF2": -0.97, "r²SCAN+rVV10": -1.1, "optB88-vdW": -0.76, "RPBE": -0.41, "range": "0.69 eV, 85% of their mean size (0.34 eV without RPBE)", "signs": "agree"}, "rates": {"about": "By transition-state theory, at kT/h over the highest in free energy of the top and the two sides, with no tunnelling, diffusion or count of equivalent paths. Where two fragments meet, a constant is per site, and is to be multiplied by both coverages. The adsorbate's atoms vibrate harmonically on a rigid slab, with imaginary modes and those under 50 cm⁻¹ raised to that, which understates the entropy of what is loosely bound.", "°C": [200, 300, 400], "forward": {"rev-vdW-DF2_zero_point_change_to_the_top_eV": -0.05, "rev-vdW-DF2_prefactor_over_the_top_at_300_°C_per_s": "1.1e+11", "log10_rate_constant_per_s": {"rev-vdW-DF2": [4.6, 5.7, 6.4], "r²SCAN+rVV10": [4.6, 5.7, 6.5], "optB88-vdW": [3.4, 4.7, 5.7], "RPBE": [-0.7, 1.3, 2.7], "range": [5.3, 4.4, 3.8], "range_without_RPBE": [1.2, 1.0, 0.8]}}, "backward": {"rev-vdW-DF2_zero_point_change_to_the_top_eV": 0.04, "rev-vdW-DF2_prefactor_over_the_top_at_300_°C_per_s": "1.1e+13", "log10_rate_constant_per_s": {"rev-vdW-DF2": [-4.7, -1.6, 0.6], "r²SCAN+rVV10": [-6.0, -2.7, -0.4], "optB88-vdW": [-3.6, -0.7, 1.3], "RPBE": [-4.0, -1.0, 1.1], "range": [2.4, 2.0, 1.7], "range_without_RPBE": [2.4, 2.0, 1.7]}}, "from_the_gas": {"about": "Of an ideal gas that is trapped at every collision, and then either leaves or takes this step, on 15 sites a nm².", "collisions_per_site_and_s_at_10_Pa": [8500.0, 7700.0, 7100.0], "log10_chance_per_collision": {"rev-vdW-DF2": [-2.0, -2.6, -2.9], "r²SCAN+rVV10": [-0.5, -1.3, -1.8], "optB88-vdW": [-2.2, -2.8, -3.1], "RPBE": [-16.5, -14.6, -13.2], "range": [16.0, 13.3, 11.4], "range_without_RPBE": [1.7, 1.5, 1.3]}}}, "in_rev-vdW-DF2": {"apart": {"Si(CH3)3(OH)*": "O to 1 Mo", "CH3*": "C to 3 Mo", "Si(CH3)2(OH)*": "Si to 3 Mo; C to 1 Mo; O to 1 Mo"}, "along_the_path": {"before": {"eV_against_the_top_on_the_structures_mesh": -0.6, "parting_Si5–C10_Å": 1.86, "bonded": "O to 2 Mo"}, "top": {"eV_against_the_top_on_the_structures_mesh": 0.0, "parting_Si5–C10_Å": 1.94, "bonded": "Si to 1 Mo; C to 1 Mo; H to 1 Mo; O to 2 Mo"}, "after": {"eV_against_the_top_on_the_structures_mesh": -1.04, "parting_Si5–C10_Å": 3.29, "bonded": "Si to 3 Mo; C to 3 Mo; H to 1 Mo; O to 2 Mo"}}, "at_the_top": {"bonds_to_the_slab_Å": {"Si5–Mo(s)": [2.9], "C10–Mo(s)": [2.62], "H13–Mo(s)": [2.09], "O14–Mo(s)": [2.24, 2.28]}, "own_bonds_Å": {"C1–Si5": 1.88, "Si5–C6": 1.89, "Si5–C10": 1.94, "C10–H13": 1.15, "Si5–O14": 1.85}, "bader_charge_e": -0.38, "bader_charges_e": {"C1": -0.71, "Si5": 2.56, "C6": -0.7, "C10": -0.76, "O14": -1.36}, "work_function_eV": {"clean": 4.84, "with_it": 4.07}, "d_band_centre_of_the_bonded_atoms_when_clean_eV": -0.21, "largest_move_of_a_slab_atom_Å": 0.11, "wavenumbers_cm-1": "110i 43 70 87 129 146 151 195 199 229 265 291 359 371 444 542 567 630 668 671 704 753 786 801 819 883 1231 1241 1250 1273 1374 1395 1398 1405 1411 2272 2923 2926 2930 2992 3003 3005 3006 3010 3352", "structure_Å": "C1 0.00 0.00 3.68; H2 0.54 0.27 4.60; H3 0.64 -0.68 3.10; H4 -0.90 -0.56 3.96; Si5 -0.42 1.57 2.73; C6 -1.34 2.78 3.84; H7 -2.31 2.38 4.18; H8 -0.74 3.00 4.74; H9 -1.54 3.73 3.33; C10 1.32 2.40 2.54; H11 2.09 1.65 2.78; H12 1.32 3.22 3.28; H13 1.70 2.99 1.63; O14 -1.92 0.97 1.83; H15 -2.74 0.74 2.33; Mo(s) 0.42 2.39 0.08; Mo(s) -1.35 -0.28 0.05; Mo(s) -2.37 2.33 0.06"}}, "notes": ["Si(CH3)3(OH)* is taken as it lands from the gas, with no full bond from its Si to the slab. A form with one may be much lower, and may be the one in which it lands on another face."], "run_times": ["a search for a fragment's poses with the learned potential PET-MAD (79 atoms): 451 s on 16 vCPUs (AMD EPYC).", "a search for a step's saddles with the learned potential PET-MAD (79 atoms): 2,964 s on 16 vCPUs (AMD EPYC).", "rev-vdW-DF2 search for a saddle and its ends in our DFT code, with the learned potential PET-MAD choosing the steps, 2 runs (79 atoms): 851 to 1,162 s each on 16 vCPUs (AMD EPYC).", "rev-vdW-DF2 relaxation of a slab in our DFT code (64 atoms): 29 s on 16 vCPUs (AMD EPYC).", "rev-vdW-DF2 single point on a slab in our DFT code, with a search for lower electronic states, 3 runs (64 to 79 atoms): 20 to 584 s each on 16 vCPUs (AMD EPYC, Intel Xeon).", "r²SCAN+rVV10 single point on a slab in our DFT code, with a search for lower electronic states, 2 runs (64 to 79 atoms): 166 to 221 s each on 16 vCPUs (AMD EPYC).", "optB88-vdW single point on a slab in our DFT code, with a search for lower electronic states, 2 runs (64 to 79 atoms): 41 to 130 s each on 16 vCPUs (AMD EPYC).", "RPBE single point on a slab in our DFT code, with a search for lower electronic states, 2 runs (64 to 79 atoms): 45 to 61 s each on 16 vCPUs (AMD EPYC).", "searches for saddles and their ends with a learned potential, and not DFT (79 atoms): 46 s on one shared H100.", "rev-vdW-DF2 force constants of an adsorbate by finite differences in our DFT code, 3 runs (79 atoms): 455 to 579 s each on 16 vCPUs (AMD EPYC)."]}